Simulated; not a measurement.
{"formula": "Sc2Zn3Al", "space_group": "P6_3/mmc", "property": "optical response and colour of a metal", "method": {"name": "r²SCAN", "program": "dft", "known_error": "In our tests on 21 metals, its reflectance near 633 nm missed the measured one by 4 percentage points in the median, but by 19 to 28 in copper, TiN and AuAl₂, and in an earlier test by 38 in VN."}, "notes": ["The spectrum is that of independent particles, without local fields or spin–orbit coupling. The free electrons' damping isn't calculated, but taken as 0.1 eV. The transitions between bands are smeared by 0.1 eV, and their lifetimes, which would smooth peaks and dips, are left out.", "A reflectance is a flat surface's at normal incidence, and the colour is that of its mirror reflection in daylight. They and ε are means over polarisations. The film is free-standing and has that mean ε, and the sunlight is AM1.5G. The sphere is far smaller than the wavelength, and a value for a range is a mean over photon energy. The dip is the lowest clear local minimum from 390 to 750 nm, and its place is only rough.", "These are the figures of the magnetic order that is given, and can change much with that order. The plasma energy and colour can be far off if the moments are false.", "The lowest plasmon is taken as the first energy at which ε₁ rises through zero with an ε₂ under 2, or under 5 if that zero is sharp. The strongest peak of energy loss can lie far higher. Over 8 eV ε₁ often grazes zero, so the plasmon can be many eV wide, and another zero could have counted. Its energy hasn't been tested against measurement."], "caution": "The crystal's structure or ground state is in some doubt; see the notes after the results.", "values": {"unscreened_plasma_energy_of_free_electrons_eV": 3.78, "least_unscreened_plasma_energy_over_polarisations_eV": 3.08, "polarisation_of_plasmon_and_onset": "across c", "lowest_plasmon_eV": 13.9, "interband_onset_eV": null, "reflectance_percent": {"450 nm": 44, "550 nm": 55, "633 nm": 57, "650 nm": 57}, "permittivity_at_633_nm": {"ε1": -4.7, "ε2": 17}, "dip_in_reflectance": {"wavelength_nm": 400, "reflectance_percent": 37}, "interband_ε2": {"0.5 eV": 87, "0.75 eV": 58, "1 eV": 32, "1.25 eV": 29, "1.5 eV": 22, "2 eV": 16, "3 eV": 9.0, "5 eV": 13}, "plasmonic_quality_−ε1/ε2_at_633_nm": 0.28, "colour_CIELAB": {"L*": 79, "a*": -2, "b*": 11, "C*": 11}, "sunlight_absorbed_by_an_opaque_piece_percent": 39, "daylight_through_a_10_nm_film_percent": 31, "width_of_hyperbolic_range_eV": 0.0, "absorption_of_a_small_sphere_in_water_um2_per_um3": {"400 to 700 nm": 21, "700 to 1350 nm": 5.6}, "mean_interband_ε2_from_800_to_2500_nm": 43}, "structure": {"cell": {"a": 5.264, "c": 8.417}, "sites": [["Sc", "4f", "1/3", "2/3", 0.0624], ["Zn", "6h", 0.8268, 0.6536, 0.25], ["Al", "2a", 0, 0, 0]], "relaxed_in": "r²SCAN", "starting_structure": "a guess, made by putting other elements into another crystal's structure, and relaxing or resizing it with learned potentials"}, "ground_state": {"method": "r²SCAN", "program": "dft", "energy_above_hull_meV_per_atom": 9, "magnetic_order": "ferromagnetic", "kind_of_order_is_decided_in_this_method": false}, "notes_on_the_results": {"notes": ["The free electrons' plasma energy is 3.78 eV (4.1 across c and 3.1 along c). The plasmon is given for light polarised across c, where the crystal conducts best. That polarisation's ε₁ first rises through zero at 2.81 eV, but with an ε₂ of 10 that is too damped to count as a plasmon. The lowest zero that is sharp, or has little loss, is the plasmon at 13.90 eV.", "Up to 8 eV, the mean ε₂ of the transitions between bands has a local peak of 13 at 5.0 eV. For light polarised across c, the ε₂ of the transitions between bands is already over 1 at 0.3 eV, the lowest energy that is looked at, so no onset is given. A clear window, in which it stays under 1 just above the plasmon, is looked for only where the plasmon lies under 5 eV.", "At 633 nm, depending on the polarisation, it reflects 55% across c and 60% along c, a contrast of 5 points.", "Between 0.5 and 5 eV, a small sphere of it in water absorbs with its most prominent peak at 2.80 eV, where its cross-section for each volume is 29 μm² per μm³ and ε is −1.3 + 8.1i for the polarisation that absorbs most. By 5 eV that cross-section has risen further, to 40. The sphere's plasmon needs ε₁ near −3.5 and a small ε₂.", "From 3.47 eV to 4.16 eV, ε₁ is negative for one polarisation and positive for another, and that is the widest of several such stretches. But to count as hyperbolic it has to be larger in size than ε₂ in both, and no such range is 0.05 eV wide. Within that stretch it comes nearest at 4.05 eV, where ε is 1.3 + 14i across c and −0.94 + 9.8i along c.", "The remaining notes are on the crystal's structure and ground state.", "Learned potentials relaxed some other structures of this formula and put them higher, and DFT didn't calculate them, so one may still be lower.", "The magnetic order is undecided, since the lowest states are too close to rank with confidence. DFT often gives a metal weak moments that the real one lacks, so this one's may not be real."]}, "run_times": {"this_property": ["r²SCAN single point with independent-particle optics (12 atoms, 600 k-points, 146 bands, k·p interpolation between the k-points, spin-polarised): 75 s on 16 vCPUs (AMD EPYC)."]}}